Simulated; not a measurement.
{"series": "SiH3Cl* → SiH2Cl* + H* on tetragonal MoSi₂(112)", "what_changes": "the layer that covers the face", "about": "These values are gathered from the members' own records, and the series may have further members that aren't given here. A pair of members is compared in the methods that have both. The methods disagree on it if two put it in opposite orders, each by more than any stated margin, and it's otherwise too close to tell if one is within that margin. Signs are counted likewise. A percentage is null where the mean size is within the margin. Agreement between methods doesn't show that they're right.", "quantities": [{"quantity": "the top above the free molecule, in eV", "methods_and_checks": ["Plane-wave PAW DFT. rev-vdW-DF2 made the structures and vibrations, from starts that learned potentials proposed, and r²SCAN+rVV10, optB88-vdW and RPBE are single points on those structures. optB88-vdW is close kin to rev-vdW-DF2, so their agreement shows little. RPBE has no dispersion, so it binds large fragments too weakly, to the slab and to each other. A star marks what is adsorbed. Energies are electronic, with no zero-point energy unless they say so. PET-MAD ran with D3 dispersion. A covered cell keeps its whole layer, and no barrier to getting through that is counted. Against 15 barriers of small molecules on Ru, Rh, Ir and NiAl, derived from measurements (three are those of functionals that match molecular beams, one of them RPBE), the mean absolute error was 0.41 eV (46% of the mean size) in rev-vdW-DF2, 0.50 (55%) in r²SCAN+rVV10, 0.35 (39%) in optB88-vdW and 0.16 (18%) in RPBE. On average rev-vdW-DF2 put the 7 from the gas 0.56 eV (77%) too low, the 5 splittings on the surface 0.29 eV (31%) too low and the 3 recombinations 0.28 eV (22%) too high. In rev-vdW-DF2, 29 differences between them of over 0.2 eV (0.87 on average) were 58% off, and 86% had the right sign. So rev-vdW-DF2 missed our pass mark (0.2 eV and 25%, with differences under 50% off and 85% right in sign). RPBE met it. Trends between faces are barely tested. No measured case had a halogen, a precursor or a large ligand, or was on Mo or a silicide. That check is of clean faces. Among spectators only two values were checked, water's binding among O on Ru and CO's barrier to burning among O on Rh (with 0.44 of a layer, against the measured 0.5), and the mean absolute error was 0.18 eV (20% of the mean size) in rev-vdW-DF2, 0.33 (37%) in r²SCAN+rVV10, 0.18 (21%) in optB88-vdW and 0.27 (30%) in RPBE. These are too few for a pass."], "members": [{"member": "none", "rev-vdW-DF2": -0.01, "r²SCAN+rVV10": 0.01, "optB88-vdW": 0.01, "RPBE": 0.48}, {"member": "C6H6*, 3 in the cell, or 1.8 a nm² (C6H6 is benzene, C6H6)", "note": "The reactants are still whole on both sides of this saddle, so it only changes how they're bound. Its own record lists doubts.", "r²SCAN+rVV10": -0.02, "optB88-vdW": -0.1, "RPBE": 0.69}, {"member": "(CH3)3CN*, 4 in the cell, or 2.4 a nm²", "note": "Its own record lists doubts.", "rev-vdW-DF2": 0.25, "r²SCAN+rVV10": 0.22, "optB88-vdW": 0.2, "RPBE": 1.28}, {"member": "(Cp)*, 6 in the cell, or 3.6 a nm² (Cp is cyclopentadienyl, C5H5)", "note": "Its own record lists doubts. ", "rev-vdW-DF2": 0.57, "r²SCAN+rVV10": 0.49, "optB88-vdW": 0.57, "RPBE": 1.61}, {"member": "N(CH3)2*, 5 in the cell, or 4.0 a nm²", "note": "Its own record lists doubts.", "rev-vdW-DF2": 0.42, "r²SCAN+rVV10": 0.39, "optB88-vdW": 0.36, "RPBE": 1.57}, {"member": "PF3*, 5 in the cell, or 4.0 a nm²", "note": "Its own record lists doubts. ", "r²SCAN+rVV10": -0.03, "optB88-vdW": -0.03, "RPBE": 0.97}, {"member": "I*, 7 in the cell, or 5.6 a nm²", "note": "Its own record lists doubts. ", "rev-vdW-DF2": 1.0, "r²SCAN+rVV10": 0.93, "optB88-vdW": 0.97, "RPBE": 2.37}, {"member": "Br*, 8 in the cell, or 6.5 a nm²", "note": "Its own record lists doubts. ", "rev-vdW-DF2": 0.63, "r²SCAN+rVV10": 0.54, "optB88-vdW": 0.65, "RPBE": 1.98}, {"member": "Cl*, 10 in the cell, or 8.1 a nm²", "note": "Its own record lists doubts. ", "rev-vdW-DF2": 1.42, "r²SCAN+rVV10": 1.45, "optB88-vdW": 1.37, "RPBE": 2.62}, {"member": "CO*, 12 in the cell, or 9.7 a nm²", "note": "Its own record lists doubts. ", "r²SCAN+rVV10": 0.85, "optB88-vdW": 0.94, "RPBE": 2.01}, {"member": "O*, 15 in the cell, or 12.1 a nm²", "note": "Its own record lists doubts. ", "rev-vdW-DF2": 0.85, "r²SCAN+rVV10": 0.97, "optB88-vdW": 0.74, "RPBE": 1.51}, {"member": "F*, 18 in the cell, or 14.5 a nm²", "note": "Its own record lists doubts. ", "rev-vdW-DF2": 1.04, "r²SCAN+rVV10": 0.92, "optB88-vdW": 0.98, "RPBE": 2.14}, {"member": "F*, 21 in the cell, or 16.9 a nm²", "note": "Its own record lists doubts. ", "rev-vdW-DF2": 1.52, "r²SCAN+rVV10": 1.3, "optB88-vdW": 1.41, "RPBE": 2.67}, {"member": "Si*, 21 in the cell, or 16.9 a nm²", "note": "Its own record lists doubts. ", "rev-vdW-DF2": -0.02, "r²SCAN+rVV10": 0.05, "optB88-vdW": -0.09, "RPBE": 0.67}]}]}